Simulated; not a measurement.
{"series": "The ions of OsOClₙ, in the gas", "what_changes": "the number of Cl ligands, n", "about": "These values are gathered from the members' own records, and the series may have further members that aren't given here. A pair of members is compared in the methods that have both. The methods disagree on it if two put it in opposite orders, each by more than any stated margin, and it's otherwise too close to tell if one is within that margin. Signs are counted likewise. A percentage is null where the mean size is within the margin. Agreement between methods doesn't show that they're right.", "quantities": [{"quantity": "the vertical ionisation energy, in eV", "methods_and_checks": ["Single points in PySCF, in a triple-zeta basis with diffuse functions (quadruple zeta for CCSD(T)), on ωB97X-D3(BJ) structures, with a shared spin–orbit shift and, unless the value is vertical, zero-point energy. A member may never have been made. The check that follows covers only the members that are marked as within it. On 24 measured vertical ionisation energies of transition metals' compounds (d⁰ and d¹⁰ halides and oxides, metallocenes and two carbonyls), ωB97M-V is off by a mean of 0.22 eV (2.3%), which passes the limit of 5% that was set beforehand, as do its trends."], "members": [{"member": "OsO", "note": "It's within the check. The methods disagree on the spin of OsO: the triplet is lower in B2GP-PLYP-D3(BJ), by up to 0.03 eV. The relaxed OsO is taken as the singlet in every method. The methods disagree on the spin of OsO: the quintet is lower in PBE0-D3(BJ) and r²SCAN-D4, by up to 0.13 eV. The relaxed OsO is taken as the singlet in every method. Its own record has more doubts."}, {"member": "OsOCl", "ωB97M-V": 9.44, "PBE0-D3(BJ)": 9.31, "r²SCAN-D4": 9.18, "B2GP-PLYP-D3(BJ)": 9.45, "CCSD(T)": 9.38}, {"member": "OsOCl2", "ωB97M-V": 9.37, "PBE0-D3(BJ)": 9.19, "r²SCAN-D4": 8.91, "B2GP-PLYP-D3(BJ)": 9.19, "CCSD(T)": 9.25}, {"member": "OsOCl3", "ωB97M-V": 9.67, "PBE0-D3(BJ)": 9.38, "r²SCAN-D4": 9.07, "B2GP-PLYP-D3(BJ)": 9.25, "CCSD(T)": 9.44}, {"member": "OsOCl4", "ωB97M-V": 10.56, "PBE0-D3(BJ)": 10.15, "r²SCAN-D4": 9.76, "B2GP-PLYP-D3(BJ)": 10.07, "CCSD(T)": 10.3}]}, {"quantity": "the adiabatic ionisation energy, in eV", "methods_and_checks": ["Single points in PySCF, in a triple-zeta basis with diffuse functions (quadruple zeta for CCSD(T)), on ωB97X-D3(BJ) structures, with a shared spin–orbit shift and, unless the value is vertical, zero-point energy. A member may never have been made. Each ion has the lowest form that any start reached. Other isomers weren't searched for, and may lie lower. The check that follows covers only the members that are marked as within it. On 23 measured adiabatic ionisation energies of transition metals' compounds (small oxides, carbonyls, Cp compounds and three monofluorides), ωB97M-V is off by a mean of 0.22 eV (2.9%), which passes the limit of 5% that was set beforehand, as do its trends."], "members": [{"member": "OsO", "note": "The methods disagree on the spin of OsO: the triplet is lower in B2GP-PLYP-D3(BJ), by up to 0.03 eV. The relaxed OsO is taken as the singlet in every method. The methods disagree on the spin of OsO: the quintet is lower in PBE0-D3(BJ) and r²SCAN-D4, by up to 0.13 eV. The relaxed OsO is taken as the singlet in every method. Its own record has more doubts.", "ωB97M-V": 8.88, "PBE0-D3(BJ)": 8.65, "r²SCAN-D4": 8.79, "B2GP-PLYP-D3(BJ)": 8.86, "CCSD(T)": 8.84}, {"member": "OsOCl", "note": "The methods disagree on the spin of OsOCl⁺: the singlet is lower in B2GP-PLYP-D3(BJ), by up to 0.04 eV. The relaxed OsOCl⁺ is taken as the triplet in every method.", "ωB97M-V": 9.41, "PBE0-D3(BJ)": 9.28, "B2GP-PLYP-D3(BJ)": 9.39, "CCSD(T)": 9.39}, {"member": "OsOCl2", "ωB97M-V": 9.26, "PBE0-D3(BJ)": 9.08, "r²SCAN-D4": 8.82, "B2GP-PLYP-D3(BJ)": 9.1, "CCSD(T)": 9.19}, {"member": "OsOCl3", "ωB97M-V": 9.43, "PBE0-D3(BJ)": 9.14, "r²SCAN-D4": 8.88, "CCSD(T)": 9.27}, {"member": "OsOCl4", "ωB97M-V": 10.48, "PBE0-D3(BJ)": 10.07, "r²SCAN-D4": 9.7, "B2GP-PLYP-D3(BJ)": 10.02, "CCSD(T)": 10.25}]}, {"quantity": "the adiabatic electron affinity, in eV", "methods_and_checks": ["Single points in PySCF, in a triple-zeta basis with diffuse functions (quadruple zeta for CCSD(T)), on ωB97X-D3(BJ) structures, with a shared spin–orbit shift and, unless the value is vertical, zero-point energy. A member may never have been made. Each ion has the lowest form that any start reached. Other isomers weren't searched for, and may lie lower. The check that follows covers only the members that are marked as within it. On 36 measured adiabatic electron affinities of transition metals' compounds (mostly oxides and carbonyls, with only two halides), ωB97M-V is off by a mean of 0.20 eV (9.8%), which passes the limit of 12% that was set beforehand, as do its trends."], "members": [{"member": "OsO", "note": "The methods disagree on the spin of OsO: the triplet is lower in B2GP-PLYP-D3(BJ), by up to 0.03 eV. The relaxed OsO is taken as the singlet in every method. The methods disagree on the spin of OsO: the quintet is lower in PBE0-D3(BJ) and r²SCAN-D4, by up to 0.13 eV. The relaxed OsO is taken as the singlet in every method. Its own record has more doubts."}, {"member": "OsOCl", "note": "In ωB97M-V, OsOCl⁻ is a mixture of spins (⟨S²⟩ is 0.23, against 0.00 for a pure singlet), and no energy is corrected for that.", "ωB97M-V": 2.28, "PBE0-D3(BJ)": 2.2, "r²SCAN-D4": 2.23, "B2GP-PLYP-D3(BJ)": 2.2, "CCSD(T)": 2.42}, {"member": "OsOCl2", "ωB97M-V": 2.43, "PBE0-D3(BJ)": 2.35, "r²SCAN-D4": 2.3, "B2GP-PLYP-D3(BJ)": 2.26, "CCSD(T)": 2.36}, {"member": "OsOCl3", "ωB97M-V": 3.44, "PBE0-D3(BJ)": 3.16, "r²SCAN-D4": 2.9, "B2GP-PLYP-D3(BJ)": 3.17, "CCSD(T)": 3.34}, {"member": "OsOCl4", "ωB97M-V": 3.99, "PBE0-D3(BJ)": 3.78, "r²SCAN-D4": 3.63, "B2GP-PLYP-D3(BJ)": 3.68, "CCSD(T)": 3.82}]}, {"quantity": "the peak of the total cross section for ionisation by electrons, in Å²", "methods_and_checks": ["The binary-encounter-Bethe (BEB) model, on PySCF's Hartree–Fock orbitals with its threshold moved to DFT's ionisation energy, or on G₀W₀'s levels from ωB97X-D3(BJ). Both have core potentials beyond Ne. On 1 measured peak cross section of a transition metal's compound, BEB on Hartree–Fock's levels is off by 0.30 Å² (2.0%), but that is too few to judge."], "members": [{"member": "OsO", "note": "The methods disagree on the spin of OsO: the triplet is lower in B2GP-PLYP-D3(BJ), by up to 0.03 eV. The relaxed OsO is taken as the singlet in every method. The methods disagree on the spin of OsO: the quintet is lower in PBE0-D3(BJ) and r²SCAN-D4, by up to 0.13 eV. The relaxed OsO is taken as the singlet in every method. Its own record has more doubts.", "BEB on Hartree–Fock's levels": 6.92, "BEB on G₀W₀'s levels": 8.25}, {"member": "OsOCl", "BEB on Hartree–Fock's levels": 9.1, "BEB on G₀W₀'s levels": 10.8}, {"member": "OsOCl2", "BEB on Hartree–Fock's levels": 11.6, "BEB on G₀W₀'s levels": 13.6}, {"member": "OsOCl3", "BEB on Hartree–Fock's levels": 13.9, "BEB on G₀W₀'s levels": 16.7}, {"member": "OsOCl4", "BEB on Hartree–Fock's levels": 16.8, "BEB on G₀W₀'s levels": 19.9}], "agreement": {"BEB on G₀W₀'s levels against BEB on Hartree–Fock's levels": {"on_each_member's_sign": {"agree": 5, "disagree": 0}, "on_each_pair's_order": {"agree": 10, "disagree": 0}, "mean_difference": 2.19, "mean_absolute_difference_as_percent_of_the_mean_size": 18.7, "mean_absolute_difference_in_changes_between_members_as_percent_of_their_mean_size": 18.9}}}, {"quantity": "the mean static electronic polarisability, in Å³", "methods_and_checks": ["ωB97M-V without its VV10 term, in PySCF, with all electrons in x2c-TZVPPall and diffuse functions. The polarisability is the electronic part alone, from the dipole in small static fields. The check that follows covers only the members that are marked as within it. On 16 measured polarisabilities (of hydrides, halides, three metallocenes and OsO4), ωB97M-V is off by a mean of 0.31 Å³ (3.6%), which passes the limit of 6% that was set beforehand, as do its trends."], "members": [{"member": "OsO", "note": "It's within the check. The methods disagree on the spin of OsO: the triplet is lower in B2GP-PLYP-D3(BJ), by up to 0.03 eV. The relaxed OsO is taken as the singlet in every method. The methods disagree on the spin of OsO: the quintet is lower in PBE0-D3(BJ) and r²SCAN-D4, by up to 0.13 eV. The relaxed OsO is taken as the singlet in every method. Its own record has more doubts.", "ωB97M-V": 7.82}, {"member": "OsOCl", "ωB97M-V": 8.77}, {"member": "OsOCl2", "ωB97M-V": 10.5}, {"member": "OsOCl3", "ωB97M-V": 13.1}, {"member": "OsOCl4", "ωB97M-V": 15.2}]}]}